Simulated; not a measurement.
{"formula": "SrMgPdAg", "space_group": "R3m", "property": "orbital make-up of the electronic states", "method": {"name": "r²SCAN, with Löwdin's projections of the states", "program": "our DFT code", "known_error": "In our tests on 61 crystals, our DFT code and VASP agreed within 0.05 eV on a centre and 1 point on a share nine times in ten, but another choice of orbitals often changes a share by 10 to 60% of itself, and typically moves a centre by 0.1 eV, or by 0.3 for an early metal's d and 0.7 for a metal's p."}, "notes": ["Our DFT code projects the states on free atoms' orbitals, made orthogonal by Löwdin's method, and our own script averages over energy, so counts and shares are approximate.", "A shell's centre is the mean energy of the middle 80% of its filled states, over all its element's atoms, and its marks are the means around their 10% and 90% points. Its count includes its share of the bonds, so a formally empty shell has one too.", "Energies are from the Fermi level, and states are counted down to −12 eV. A shell may have gaps between its marks, so its centre is a mean and needn't be a level. Weight in a distant band can pull a mark far out, and the centre too.", "Densities of states are of both spins, and are converged to about 5%, except beside narrow peaks and in dips. Those at the Fermi level are averaged over about 0.1 eV, so beside a steep edge they take in its tail.", "The empty d shell of Sr is projected on for the shares, and not for the counts.", "The d shell of Sr is wide enough to take in part of the neighbours' states, so its weight at the Fermi level can be too high."], "caution": "Some of these results are doubtful; see the notes after them.", "values": {"filled_shells": {"Pd 4d": {"electrons_per_atom": 9.7, "centre_eV": -2.7, "lower_mark_eV": -3.9, "upper_mark_eV": -2.2}, "Ag 4d": {"electrons_per_atom": 9.9, "centre_eV": -5.2, "lower_mark_eV": -5.5, "upper_mark_eV": -4.3}}, "states_at_the_fermi_level_per_eV_per_atom": 0.37, "mean_states_per_eV_per_atom_in_ranges_from_the_fermi_level": {"−1.5 to 0 eV": 0.36, "−0.3 to 0 eV": 0.37, "0 to 0.3 eV": 0.36, "0 to 1.5 eV": 0.5}, "shares_at_the_fermi_level_percent": {"Sr 4d": 33, "Pd 4d": 8, "Ag 4d": 2, "the rest": 57}, "states_at_the_fermi_level_per_eV_per_atom_of_its_element": {"Sr 4d": 0.49, "Pd 4d": 0.12, "Ag 4d": 0.026}}, "structure": {"cell": {"a": 4.631, "c": 15.899}, "sites": [["Sr", "3a", 0, 0, 0], ["Mg", "3a", 0, 0, 0.4907], ["Pd", "3a", 0, 0, 0.8023], ["Ag", "3a", 0, 0, 0.2017]], "relaxed_in": "r²SCAN", "starting_structure": "a calculated one from the Alexandria database"}, "ground_state": {"method": "r²SCAN", "program": "our DFT code", "energy_above_hull_meV_per_atom": 68, "magnetic_order": "none"}, "notes_on_the_results": {"notes": ["Within 1.5 eV of the Fermi level the density of states, per eV and atom and averaged over about 0.1 eV, is highest (0.64) at the upper end of that range. Within 1.5 eV of the Fermi level it is lowest (0.30) at −1.45 eV.", "The rest of the states lies in shells that aren't named, such as most elements' outer s, or in no orbital, as between the atoms. At the Fermi level it is so large that the named shells are a poor description. Most metals' empty p shells aren't projected on, so their neighbours' counts and shares take in part of that weight."]}, "run_times": {"this_property": ["Our DFT code, r²SCAN single point with density of states, 2 runs (4 atoms, 9×9×9 k-mesh, 17×17×17 k-mesh for the density of states): 44 to 58 s each on 4 vCPUs.", "Of these, the runs added for the analysis of the shells (methods run: r²SCAN) used 2.9 vCPU-minutes.", "Of these, the runs added for the analysis of the Fermi level (methods run: r²SCAN) used 3.9 vCPU-minutes.", "A calculation may also rest on runs that weren't added for it."]}}